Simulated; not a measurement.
{"formula": "Cs2PdI2Br4", "space_group": "I4/mmm", "property": "spin–orbit splittings at the band edges", "method": {"name": "r²SCAN with spin–orbit coupling", "program": "dft", "known_error": "In our tests on 11 semiconductors with no atom heavier than tellurium, r²SCAN's split-off energies were typically 5% under the measured ones (in Carrier and Wei, arXiv:cond-mat/0403409), while its gaps are usually too narrow, and its spin splittings have had only one test against measurement (Sakano et al., arXiv:1205.3005)."}, "notes": ["The bands, and so the gap, were made self-consistent with spin–orbit coupling, with no atom moved.", "The crystal has an inversion, which with time reversal keeps every level twofold, so no band's spins are split.", "Coordinates of k are in the reciprocal axes of the conventional cell.", "The remaining notes are on the crystal's structure and ground state.", "With spin–orbit coupling a gap in r²SCAN+rVV10 is usually too narrow, so it needn't be nearer the real one than the gap without."], "caution": "The crystal's structure or ground state is in some doubt; see the notes after the results.", "values": {"r²SCAN_gap_without_the_coupling_eV": 0.65, "r²SCAN_gap_with_the_coupling_eV": 0.44, "valence_top_at": "Γ", "conduction_bottom_at": "zone-boundary point k = (0, 0, 1)", "valence_spin_splitting_meV": 0, "valence_spin_splitting_coefficient_α_eV_Å": 0, "conduction_spin_splitting_meV": 0, "conduction_spin_splitting_coefficient_α_eV_Å": 0}, "structure": {"cell": {"a": 8.414, "c": 8.887}, "sites": [["Cs", "4d", 0, 0.5, 0.25], ["Pd", "2a", 0, 0, 0], ["I", "4e", 0, 0, 0.3382], ["Br", "8h", 0.2066, 0.2066, 0]], "relaxed_in": "r²SCAN+rVV10", "starting_structure": "a calculated one from the Materials Project"}, "ground_state": {"method": "r²SCAN+rVV10", "program": "dft", "energy_above_hull_meV_per_atom": 0, "magnetic_order": "none"}, "notes_on_the_results": {"notes": ["Without the coupling, the valence edge at Γ has three levels within 247 meV. With it, the second pair of levels there lies 272 meV lower than the first, and the third 681 meV lower. The closest fit to one threefold level has a split-off energy of 507 meV. That doesn't count as a value, since the fit misses one of the levels by 71 meV.", "Without the coupling, the conduction edge isn't a threefold level that lies clear of the other bands, so it gets no split-off energy.", "The remaining notes are on the crystal's structure and ground state.", "The crystal's relaxation began in space group C2/m with 9 atoms in the primitive cell, and ended within 0.03 Å of the higher symmetry of space group I4/mmm.", "In our tests on compounds of Rh, Ir, Pd, Pt or Au with oxygen or a halogen, so narrow a gap in r²SCAN+rVV10 was typically 45 to 65% narrower than HSE06's, which may itself be too wide."]}, "run_times": {"this_property": ["r²SCAN single point, 2 runs (9 atoms): 12 s (3×3×3 k-mesh) and 29 s (5×5×5 k-mesh) on 4 vCPUs (AMD EPYC).", "r²SCAN single point with band energies (9 atoms, 72 k-points, bands at 137 k-points): 12 s on 16 vCPUs (AMD EPYC).", "r²SCAN single point with band energies (9 atoms, 72 k-points, bands at 20 k-points): 19 s on 4 vCPUs (AMD EPYC).", "r²SCAN+SOC single point with band energies (9 atoms, 60 k-points, with a search for the band edges over many further k-points): 21 s on 16 vCPUs (AMD EPYC).", "Together these used 13 vCPU-minutes."]}}